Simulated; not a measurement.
{"what": "Modifying a surface, as before an etch: O replaced by S, on bare amorphous HfO₂", "coverage": "1 exchange in the cell, which is 0.8 per nm²", "series": "The coverage changes, through 1, 3, 6, 9 and 12 in the cell.", "method": "Plane-wave PAW DFT in our DFT code, with a smooth cutoff centred on 570 eV, a Γ-centred 2×2 mesh, a dipole correction, and Gaussian smearing of 0.02 eV, extrapolated to zero. Slabs and gases were relaxed in r²SCAN+rVV10. RPBE, rev-vdW-DF2 and HSE06 are single points on the r²SCAN+rVV10 structures and lattice, and of those only rev-vdW-DF2 has dispersion. The cell keeps the untreated lattice, so a modified layer can be strained. Energies have no zero-point, thermal or spin–orbit terms, and none is a barrier. Each slab's energy had a search for lower electronic states, spin-polarised ones included (a lighter one in HSE06). Each gas is the lowest of a few shapes, in each functional's own lowest spin, which needn't be the measured ground state.", "starting_surface": "Hf₂₈H₆O₅₉, over 119.5 Å². The slab was cut from a glass that the learned potential PET-MAD-S 1.6 quenched from the melt, and that r²SCAN+rVV10 relaxed to zero stress. Its lower part is held, and carries three split water molecules. That potential placed the water, and annealed the slab, and r²SCAN+rVV10 then chose among several forms. This is one patch of 1.2 nm² of one glass, whose sites differ from each other and from other patches'.", "search": "Basin hopping with short anneals, on the learned potentials PET-MAD-XS and PET-MAD-S (1.6), which have no spin, tried 5,858 structures, with the added atoms on the surface, in its bonds and beneath it. The surface's own atoms could move, but none was added or lost beyond the exchange, which fixes only the net composition. A structure didn't count if a molecule had come off, if two like added atoms had bonded, if one lay among the held atoms, or if it stood over 6 Å above the starting top. DFT calculated 7 of them and relaxed 4, with PET-MAD-S choosing the optimiser's steps. The lowest in this cell needn't be the real surface's form, nor one that it can reach.", "known_errors": "This surface's values haven't been checked against measurements. On elemental metals, r²SCAN+rVV10 overbound 14 measured adatoms by a mean 12% of their bonds (0.41 eV), and RPBE erred by 5%. Against nine measured enthalpies of reactions among main-group gases, the bare electronic energies were off by a mean 2% (0.16 eV) in r²SCAN+rVV10, 8% in RPBE, 5% in rev-vdW-DF2 and 2% in HSE06. Against four of tungsten's fluorides, which also lack spin–orbit coupling, r²SCAN+rVV10 overbound by a mean 7% (0.9 eV). Removal energies haven't been checked against measurements, and aren't etch rates. They can jump by several eV between coverages, with how well the hole heals. Of about 1,600 whose remaining atoms another calculation also reached, a fifth were over 10% lower with the rest in its lowest known form. RPBE's removal energies can be far below the others'. In one test each on Si, TiN and HfO₂, relaxing the slabs in RPBE at its own volume raised them by 1, 5 and 19% (up to 0.65 eV), which closed under a fifth of that difference. A second search, twice as hard and from another seed, ended over 0.05 eV a cell above or below the first in 3 of 78 plain overlayers, and in 33 of 76 rebuilt layers. Those 33 differed by a median 3% of the mean reaction energy (0.04 eV), and four by over 10%. On the same structures and one k-point, VASP differed from our DFT code by a mean 0.7% in both 173 reaction energies (0.01 eV) and 100 removal energies (0.03 eV).", "lowest_structure_in_r²SCAN+rVV10": "The added atoms lie on the surface, and break none of its back bonds.", "reaction_energies_eV (negative is downhill)": [{"reaction": "O(surface) + H₂S(g) → S(surface) + H₂O(g)", "mean_from_the_starting_surface": {"r²SCAN+rVV10": -0.44, "RPBE": -0.21, "rev-vdW-DF2": -0.32, "HSE06": -0.45}, "methods_on_its_sign": "they agree"}, {"reaction": "O(surface) + 1/2 S₂(g) → S(surface) + 1/2 O₂(g)", "mean_from_the_starting_surface": {"r²SCAN+rVV10": 1.23, "RPBE": 1.38, "rev-vdW-DF2": 1.33, "HSE06": 1.23}, "methods_on_its_sign": "they agree"}], "the_modified_layer": {"about": "All in r²SCAN+rVV10, as means over each group. For the surface's own atoms, two numbers are the values before and after the modification. Bonds are judged by distance. A back bond joins two of the starting surface's atoms, other than H and terminal groups, and counts as broken once it's 25% longer or another atom has gone into it. ICOHP (more negative for a stronger covalent bond, and not a bond energy) and the bond order ICOBI come from our DFT code's own, still provisional projection, and compare only between bonds of the same elements. Bader's charges are left out where their basins are in doubt. Löwdin's depend on the projection, and show only trends.", "added_atoms": [{"atoms": "1 S, bonded to 3 Hf", "height_over_those_Å": 1.65, "Bader_charge_e": -1.23, "Löwdin_charge_e": -0.56, "S–Hf": {"length_Å": 2.637, "range_Å": [2.55, 2.78], "ICOHP_eV": -3.57, "ICOBI": 0.63}}], "lowest_and_highest_added_atom_over_the_starting_top_Å": [0.24, 0.24], "mean_distance_to_the_nearest_like_added_atom_Å": {"S": 10.82}, "the_surface's_atoms": [{"atoms": "3 Hf, bonded to 1 S of the added atoms", "rise_Å": 0.0, "Bader_charge_e": [2.66, 2.6], "change_of_Löwdin_charge_e": -0.09, "back_bonds_an_atom": {"before": 5.7, "kept": 5.0, "lost_in_the_exchange": 0.7}, "kept_back_bonds": {"to": "O", "length_Å": [2.123, 2.141], "ICOHP_eV": [-4.8, -4.84], "ICOBI": [0.604, 0.615]}}], "broken_back_bonds_in_the_cell": 0}, "levels_eV": {"about": "The edges are the highest filled and lowest empty levels on the mesh, from the vacuum over the top face. The whole slab's are often states of its untreated back, so the upper half's take only levels with a third or more of their weight above about the starting slab's middle, and can jump by 1 eV or more as a level crosses that share. They are a thin slab's, which may be surface states, and aren't the bulk's ionisation energy or electron affinity.", "edges": {"r²SCAN+rVV10": {"before": {"whole_slab": [-7.07, -2.8], "upper_half": [-7.07, -2.8]}, "after": {"whole_slab": [-6.91, -2.83], "upper_half": [-6.91, -2.83]}}, "HSE06": {"before": {"whole_slab": [-7.76, -2.43], "upper_half": [-7.76, -2.43]}, "after": {"whole_slab": [-7.42, -2.45], "upper_half": [-7.42, -2.45]}}}, "rise_of_the_vacuum_level_over_the_held_atoms'_potential": {"r²SCAN+rVV10": 0.07, "RPBE": 0.07, "rev-vdW-DF2": 0.05, "HSE06": 0.06}}, "other_structures": {"others_that_r²SCAN+rVV10_relaxed_to_within_0.01_to_0.2_eV_a_cell": 1, "some_with_other_sites_or_bonds (which needn't be the next lowest)": [{"r²SCAN+rVV10_energy_above_this_one_eV_a_cell": 0.42, "added_atoms": "1 S bonded to 3 Hf. Broken bonds of the surface's own: 4. New ones: 4."}]}, "structure": {"about": "Relaxed in r²SCAN+rVV10, in Cartesian Å, and without its 58 deepest atoms.", "cell": [[11.045, 0.0, 0.0], [-0.301, 10.819, 0.0], [0.0, 0.0, 31.0]], "added": ["S 3.63 3.02 13.38"], "others": ["O 6.58 0.14 12.67", "O 3.16 10.49 12.63", "O 6.31 5.73 12.36", "Hf 4.85 1.02 12.30", "O 1.01 8.49 11.90", "O 0.99 4.98 11.81", "Hf 5.04 4.33 11.72", "O 9.60 6.74 11.62", "O 9.68 10.44 11.46", "O 3.55 5.58 11.35", "O 6.23 2.59 11.33", "Hf 7.64 10.74 11.29", "Hf 1.98 6.81 11.28", "Hf 7.60 6.51 11.18", "Hf 1.96 3.20 11.17", "O 1.55 1.20 11.10", "O 7.95 8.65 10.95", "Hf 2.32 10.13 10.86", "Hf 10.25 8.56 10.80", "O 8.39 4.68 10.68", "Hf 10.39 5.07 10.59", "O 3.80 3.01 10.51", "O 4.42 0.37 10.48", "O 8.69 1.64 10.43", "O 10.96 3.09 10.28", "O 3.05 8.18 10.23", "Hf 10.72 1.03 10.04", "O 0.51 6.81 9.88", "O 0.46 9.90 9.76", "Hf 7.37 3.10 9.69", "O 5.72 4.46 9.62", "O 6.64 10.42 9.61", "O 6.76 6.90 9.42", "O 1.97 4.13 9.21"]}, "run_times": ["r²SCAN+rVV10 relaxation of the starting surface in our DFT code, with other functionals' single points (93 atoms): 1,091 s on 16 vCPUs (AMD EPYC).", "r²SCAN+rVV10 relaxations of a gas in our DFT code, with other functionals' single points, 4 runs (2 to 3 atoms): 143 to 800 s each on 8 vCPUs (AMD EPYC).", "relaxations with the treatment undone, on the learned potential PET-MAD-S (1.6): 273 s on 16 vCPUs (AMD EPYC).", "HSE06 single points in our DFT code, from r²SCAN+rVV10's states (93 atoms): 49 s on one H200.", "basin hopping on the learned potentials PET-MAD-XS and PET-MAD-S (1.6), 2 runs (93 atoms): 935 to 1,168 s each on 16 vCPUs (AMD EPYC, Intel Xeon).", "r²SCAN+rVV10 relaxations of a coverage's candidates in our DFT code, with other functionals' single points (93 atoms): 2,415 s on 16 vCPUs (Intel Xeon).", "HSE06 single points in our DFT code, from r²SCAN+rVV10's states (93 atoms): 2,600 s on 32 vCPUs (Intel Xeon)."]}